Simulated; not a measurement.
{"formula": "ScWN3", "space_group": "P2_1/m", "property": "orbital make-up of the electronic states", "method": {"name": "r²SCAN, with Löwdin's projections of the states", "program": "our DFT code", "known_error": "In our tests on 61 crystals, our DFT code and VASP agreed within 0.05 eV on a centre and 1 point on a share nine times in ten, but another choice of orbitals often changes a share by 10 to 60% of itself, and typically moves a centre by 0.1 eV, or by 0.3 for an early metal's d and 0.7 for a metal's p."}, "notes": ["Our DFT code projects the states on free atoms' orbitals, made orthogonal by Löwdin's method, and our own script averages over energy, so counts and shares are approximate.", "A shell's centre is the mean energy of the middle 80% of its filled states, over all its element's atoms, and its marks are the means around their 10% and 90% points. Its count includes its share of the bonds, so a formally empty shell has one too.", "What a shell has below the lowest energy that is counted, as in the 2s bands of N, O and F, is left out, so its count can be short.", "Energies are from the valence-band top, and states are counted down to −12 eV. A shell may have gaps between its marks, so its centre is a mean and needn't be a level. Weight in a distant band can pull a mark far out, and the centre too.", "The shares of the highest filled and the lowest empty state are means over any states that are degenerate with them. Those within 0.3 eV can differ, since a flatter band nearby can outweigh that state.", "The rest of the states lies in shells that aren't named, such as most elements' outer s, or in no orbital, as between the atoms. Most metals' empty p shells aren't projected on, so their neighbours' counts and shares take in part of that weight.", "The d shell of Sc is wide enough to take in part of the neighbours' states, so its weight in the filled states can be too high.", "These states are calculated without spin–orbit coupling, which would split W 5d.", "The remaining notes are on the crystal's structure and ground state.", "The gap in r²SCAN is typically 20 to 30% too narrow, by our tests."], "structure": {"cell": {"a": 5.458, "b": 3.319, "c": 7.559, "beta": 99.1}, "sites": [["Sc", "2e", 0.2328, 0.25, 0.4198], ["W", "2e", 0.3237, 0.25, 0.8229], ["N", "2e", 0.0397, 0.25, 0.6559], ["N", "2e", 0.5338, 0.25, 0.654], ["N", "2e", 0.6948, 0.25, 0.0559]], "relaxed_in": "r²SCAN", "starting_structure": "a calculated one from the Alexandria database"}, "values": {"filled_shells": {"Sc 3d": {"electrons_per_atom": 1.3, "centre_eV": -3.04, "lower_mark_eV": -4.9, "upper_mark_eV": -1.3}, "W 5d": {"electrons_per_atom": 3.4, "centre_eV": -4.4, "lower_mark_eV": -5.6, "upper_mark_eV": -2.4}, "N 2p": {"electrons_per_atom": 4.1, "centre_eV": -3.07, "lower_mark_eV": -5.3, "upper_mark_eV": -1.0}}, "shares_within_0.3_eV_of_the_valence_band_top_percent": {"N 2p": 91, "Sc 3d": 4, "W 5d": 2, "the rest": 3}, "shares_within_0.3_eV_of_the_conduction_band_bottom_percent": {"W 5d": 70, "Sc 3d": 18, "N 2p": 10, "the rest": 1}, "shares_of_the_highest_filled_state_percent": {"N 2p": 93, "Sc 3d": 4, "the rest": 2}, "shares_of_the_lowest_empty_state_percent": {"W 5d": 75, "Sc 3d": 19, "N 2p": 6, "the rest": 1}}, "ground_state": {"method": "r²SCAN", "program": "our DFT code", "energy_above_hull_meV_per_atom": 28, "magnetic_order": "none"}, "run_times": {"this_property": ["Our DFT code, r²SCAN single point with density of states (10 atoms, 160 k-points, 1,496-point k-mesh for the density of states): 16 s on 16 vCPUs (AMD EPYC)."]}}